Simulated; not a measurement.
{"formula": "Hf2PdGe2", "space_group": "C2/m", "property": "electric field gradients and quadrupole couplings", "method": {"name": "r²SCAN", "program": "our DFT code", "known_error": "In our tests on 74 crystals, 83 quadrupole couplings of various elements lay typically 10% from the measured ones, and within 25% four times in five, though small ones can be far off."}, "notes": ["The gradients are for atoms at rest. Vzz is the tensor's principal value of largest size. A coupling is the size of eQVzz/h, for the isotope's tabulated quadrupole moment Q (Stone, IAEA, INDC(NDS)-0833, 2021). A site's number counts its element's sites in the structure's order.", "Spin–orbit coupling is left out, which can move the gradients at and beside Hf. In our tests it moved some heavy elements' by next to nothing, and Bi's in Bi₂Se₃ by over half.", "The gradient at Pd is what is left of large parts that cancel. In our repeats of gradients over 0.3 × 10²¹ V/m² that passed our other checks, our DFT code's and VASP's sizes differed by over a quarter at 3 of 36 sites of Pd and 12 of 55 of Pt."], "caution": "Some of these results are doubtful; see the notes after them.", "values": {"sites": {"Hf1": {"Vzz_1e21_V_per_m2": -4.99, "asymmetry": 0.35, "isotope": "177Hf", "quadrupole_coupling_size_MHz": 406, "highest_NQR_line_MHz": 86.0}, "Hf2": {"Vzz_1e21_V_per_m2": -8.83, "asymmetry": 0.07, "isotope": "177Hf", "quadrupole_coupling_size_MHz": 720, "highest_NQR_line_MHz": 154}, "Pd": {"Vzz_1e21_V_per_m2": -2.95, "asymmetry": 0.66, "isotope": "105Pd", "quadrupole_coupling_size_MHz": 47.1, "highest_NQR_line_MHz": 13.2}, "Ge1": {"Vzz_1e21_V_per_m2": 7.1, "asymmetry": 0.23, "Vzz_axis": "towards a neighbouring Ge", "isotope": "73Ge", "quadrupole_coupling_size_MHz": 33.6, "highest_NQR_line_MHz": 5.58}, "Ge2": {"Vzz_1e21_V_per_m2": 7.31, "asymmetry": 0.54, "Vzz_axis": "at 87° to its shortest bond (to Pd)", "isotope": "73Ge", "quadrupole_coupling_size_MHz": 34.6, "highest_NQR_line_MHz": 5.63}}}, "structure": {"cell": {"a": 10.329, "b": 3.987, "c": 9.585, "beta": 117.64}, "sites": [["Hf", "4i", 0.0109, 0, 0.1835], ["Hf", "4i", 0.1907, 0, 0.6008], ["Pd", "4i", 0.2878, 0, 0.1459], ["Ge", "4i", 0.366, 0, 0.9289], ["Ge", "4i", 0.4676, 0, 0.6124]], "relaxed_in": "r²SCAN", "starting_structure": "a calculated one from the Alexandria database"}, "ground_state": {"method": "r²SCAN", "program": "our DFT code", "energy_above_hull_meV_per_atom": 69, "magnetic_order": "none"}, "notes_on_the_results": {"notes": ["By Löwdin's projections, Ge1's p orbital along the axis of Vzz holds 0.92 electrons, and the two across it 1.10 each on average; Ge2's p orbital along the axis of Vzz holds 0.93 electrons, and the two across it 1.10 each on average. These counts move charge from anions to cations, so they compare only between sites with like neighbours, and to about 0.03 electron. In our tests an imbalance of under 0.2 electron followed the gradient poorly.", "At Hf1, Hf2 and Pd, a coarser mesh of k-points may change the gradient by up to a quarter, or by 0.04 × 10²¹ V/m² where it is small."]}, "run_times": {"this_property": ["Our DFT code, r²SCAN single point with electric field gradients, 2 runs (10 atoms): 34 s (1,080 k-points) and 1.9 min (2,688 k-points) on 16 vCPUs (Intel Xeon).", "Our DFT code, r²SCAN single point (10 atoms, 540 k-points): 37 s on 16 vCPUs (Intel Xeon).", "Together these used 50 vCPU-minutes."]}}